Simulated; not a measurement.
{"formula": "Mg3Sn(CO3)4", "space_group": "R32", "property": "second-order optical susceptibility", "method": {"name": "r²SCAN perturbation theory to third order, for the electrons at low frequency with the ions held", "program": "The DFT code, with our own scripts for the figures over directions", "known_error": "In our tests on 17 crystals with gaps over 1.5 eV in r²SCAN, a main entry was typically 15% from the one measured with infrared light and at worst 3 times it, in NaNO₂, and small entries were far rougher."}, "notes": ["The response has local fields but no excitons, and keeps r²SCAN's own gap, which is about 4.4 eV on its k-mesh, though a mesh can miss the band edges.", "d is half of χ⁽²⁾, in Voigt's notation with x along a and z along c. Symmetry, and Kleinman's at low frequency, gives the entries that aren't listed, and all change sign in the inverted crystal.", "A powder's d is Kurtz and Perry's root mean square over orientations, which ignores phase matching. The largest d is a size, without its sign.", "Miller's ratio is the powder's d over the cube of the mean linear susceptibility.", "The values leave out spin–orbit coupling.", "The remaining notes are on the crystal's structure and ground state.", "The gap in r²SCAN is typically 20 to 30% too narrow, by our tests.", "With spin–orbit coupling a gap in r²SCAN is usually too narrow, so it needn't be nearer the real one than the gap without."], "caution": "Some of these results are doubtful; see the notes after them.", "values": {"powder_d_pm_per_V": 1.73, "largest_d_with_pump_and_harmonic_polarised_alike_pm_per_V": 2.5, "light_polarised_for_that_d": "along a", "d_pm_per_V": {"d11": 2.5}, "refractive_indices_for_light_polarised": {"across c": 1.824, "along c": 1.619}, "miller_ratio_pm_per_V": 0.189}, "structure": {"cell": {"a": 9.58, "c": 7.885}, "sites": [["Mg", "9d", 0.5465, 0, 0], ["Sn", "3a", 0, 0, 0], ["C", "3b", 0, 0, 0.5], ["C", "9e", 0.4536, 0, 0.5], ["O", "9e", 0.5884, 0, 0.5], ["O", "9e", 0.8655, 0, 0.5], ["O", "18f", 0.0113, 0.2122, 0.1902]], "relaxed_in": "r²SCAN", "starting_structure": "a calculated one from the Alexandria database"}, "ground_state": {"method": "r²SCAN", "program": "dft", "energy_above_hull_meV_per_atom": 59, "magnetic_order": "none"}, "notes_on_the_results": {"notes": ["A vibration at Γ is imaginary, at 63i cm⁻¹, so in r²SCAN the crystal would distort, unless zero-point motion or heat holds it. The values are for the structure as it stands."]}, "run_times": {"this_property": ["r²SCAN DFPT Raman tensors and χ⁽²⁾ with their ground state (20 atoms, 3×3×3 k-mesh, further k-points of its own for the field's response): 38 s on 16 vCPUs (Intel Xeon)."]}}